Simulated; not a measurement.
{"title": "SiH₃Cl(g) → SiH₂Cl* + H*, at facing atoms of two dimer rows (bare Si and bare Si) on Si(001)-2×1", "sort": "dissociative adsorption", "process": "epitaxy on Si from the vapour, or its doping, pretreatment or contamination", "equation": "SiH₃Cl(g) → SiH₂Cl* + H*", "surface": "Si(001)-2×1: rows of dimers, eight to a cell. It is clean. The site is facing atoms of two dimer rows (Si and Si), which are bare. In the equation, * marks a group on the surface.", "molecules": ["chlorosilane"], "series": [{"series": "dissociative adsorption, as the site changes (reaction: SiH₃Cl(g) → SiH₂Cl* + H*; crystal: Si; face: (001)-2×1; cover of the other sites: none)", "what_changes": "the site", "here": "at facing atoms of two dimer rows (bare Si and bare Si)"}, {"series": "dissociative adsorption, as the reaction changes (crystal: Si; face: (001)-2×1; cover of the other sites: none; at facing atoms of two dimer rows (bare Si and bare Si))", "what_changes": "the reaction", "here": "SiH₃Cl(g) → SiH₂Cl* + H*"}], "method": {"slab": "The slab has 7 atomic layers, and was built at the bulk's r²SCAN+rVV10 lattice constants. Its lowest two layers are held, as is the underside's ending of H. The top's reconstruction and cover were chosen, and weren't tested against others. For this record DFT relaxed all but the 64 held atoms of the slab's 144 (Si₁₁₂H₃₂), in a periodic cell of 15.37 by 15.37 Å at 90° (2.36 nm²) that is 25 Å high. Any DFT that went into making the slab beforehand, as for its lattice constants, was done in our DFT code, another plane-wave PAW code.", "dft": "Plane-wave PAW DFT in VASP 6.6.1, with a cutoff of 500 eV, the single k-point (0.25, 0.25), Gaussian smearing of 0.02 eV and a dipole correction. Each gas is one molecule in a box, at the same cutoff. The PAW datasets are VASP's Cl_h, H_GW and Si, whose projectors are applied in real space on slabs. Structures were converged on r²SCAN+rVV10's own forces, to 0.03 eV/Å unless a doubt says otherwise, by our optimiser, in which a learned potential only chooses the next point. Each energy is then a single point from a fresh start, with its total moment held at a whole number. Where a closed shell on a slab had orbitals that polarise easily, or a narrow gap, a start with opposed moments was tried too, and a triplet if that won, if the gap was narrow or, in r²SCAN+rVV10, if one atom had filled and empty levels close together. A molecule with a small gap was tried at other total moments. Other methods began from r²SCAN+rVV10's moments, and on a slab kept an open shell's total. The lowest state is given, and that search can miss a lower one. The values in HSE06-D3(BJ), rev-vdW-DF2 and RPBE are such single points on r²SCAN+rVV10's structures, and not those methods' own minima or saddles. RPBE has no dispersion term, so can put a state that dispersion binds, as it does a large adsorbed molecule, far too high. Short launches in RPBE start each run, seed its spins, and print the charges of r²SCAN+rVV10's orbitals, which they then hold still. Their energies and forces, of which VASP can warn, aren't used.", "search": "Paths were searched with the potential PET-MAD (PET-MAD-S 1.6, learned from r²SCAN without spin), with D3(BJ) added. From 2 choices of reacting atoms it relaxed 112 poses with the bonds half made, tried to climb from 16 of them to saddles, and drove the bonds from 10 other starts, and found 6 paths, repeats included. 2 of the lowest paths were then tried in DFT. The record gives one that runs downhill from the gas if there is one, and otherwise the lowest, preferring those without side reactions. Each saddle has a negative curvature in DFT, and was followed down on both sides. A lower path, or another reaction altogether, may exist. Any barrier between the gas and the path's start wasn't searched for in DFT.", "zero_point_terms": "They are harmonic, from the vibrations of 13 atoms at and around the reacting bonds, with all the others held. Each is for r²SCAN+rVV10's own states, and needn't suit a method whose value is between others. DFT's are from central differences of 0.03 Å, which soften the turning of an X–H, so that a free H₂'s or HF's reads up to about 200i cm⁻¹. "}, "known_errors": ["This sort of step missed our check against measurements. Against 3 measured activation energies of hydrides' and HCl's sticking on Si(001) and Ge(001), with zero-point terms added and the lowest of our mechanisms for each, r²SCAN+rVV10 was off by 0.33 eV on average (98% of their mean size), and too low in each. On the same structures the error was 0.26 eV (77%) in HSE06-D3(BJ), 0.21 eV (62%) in rev-vdW-DF2, 0.19 eV (57%) in RPBE. An apparent activation energy of sticking is only a rough measure of the saddle's energy from the gas. These checks, and any counts of repeated searches, are from calculations in our DFT code, another code. On our DFT code's structures for 81 cases, VASP's barriers and energies differed from that code's by a mean 0.016 eV in r²SCAN+rVV10 (1.4% of their mean size), by 0.009 eV or less in HSE06-D3(BJ) and RPBE (under 1%), and by 0.031 eV in rev-vdW-DF2 (3%). In the 38 quickest of 64 cases that were repeated whole, r²SCAN+rVV10's values differed by a median 0.013 eV (1%). But three of those searches ended with another path or site, and had values up to fourfold, or 1.5 eV, apart.", "In 94 random steps of this kind, a second search with two to four times the tries found a path more than 0.1 eV lower, or one with no barrier, in 6, where barriers averaged 1.0 eV. Six slower ones hadn't ended, and neither search can find a mechanism that wasn't among its routes.", "In our DFT code, a finer k-mesh moved barriers and reaction energies by under 0.01 eV on average (under 1%), and by 0.17 eV at most.", "Energies are electronic ones, extrapolated to no smearing, with no zero-point, thermal or entropy terms and no spin–orbit coupling. They hold for this slab and coverage, and the slab's size wasn't varied for this case."], "doubts": ["Some of these results are doubtful; see the notes after them."], "reacting_bonds": {"site_and_mechanism": "SiH₂Cl goes to a surface Si atom and H to the other", "bonds_to_form": ["Si145–Si11", "H147–Si10"], "bonds_to_break": ["Si145–H147"]}, "outcome": "One saddle was found on the path.", "values": [{"quantity": "barrier", "definition": "The energy of the saddle less that of the adsorbed complex. The path itself starts 0.05 eV above the latter, and no barrier between those two was calculated.", "eV": {"r²SCAN+rVV10": 0.1, "HSE06-D3(BJ)": 0.11, "rev-vdW-DF2": 0.14, "RPBE": 0.13}, "agreement": "The slab's 3 methods with dispersion span 0.04 eV.", "zero_point_term_to_add_eV": {"r²SCAN+rVV10": 0.0}}, {"quantity": "saddle's energy from the gas", "definition": "The energy of the saddle less that of the reactants apart. It's negative where the saddle lies below the gas's level.", "eV": {"r²SCAN+rVV10": -0.42, "HSE06-D3(BJ)": -0.56, "rev-vdW-DF2": -0.39, "RPBE": 0.31}, "agreement": "The slab's 3 methods with dispersion agree on the sign, and span 0.17 eV, or 40% of r²SCAN+rVV10's value. RPBE, without dispersion, has the opposite sign to r²SCAN+rVV10.", "zero_point_term_to_add_eV": {"r²SCAN+rVV10": 0.0}}, {"quantity": "reverse barrier", "definition": "The energy of the saddle less that of the path's end.", "eV": {"r²SCAN+rVV10": 1.46, "HSE06-D3(BJ)": 1.34, "rev-vdW-DF2": 1.32, "RPBE": 1.4}, "agreement": "The slab's 3 methods with dispersion span 0.14 eV, or 10% of r²SCAN+rVV10's value.", "zero_point_term_to_add_eV": {"r²SCAN+rVV10": -0.03}}, {"quantity": "largest rise", "definition": "Each method's own largest rise from one state to a later one, between the reactants and the products, among the states that it calculated. In r²SCAN+rVV10 it's from the adsorbed complex to the saddle.", "eV": {"r²SCAN+rVV10": 0.1, "HSE06-D3(BJ)": 0.11, "rev-vdW-DF2": 0.14, "RPBE": 0.31}, "agreement": "The slab's 3 methods with dispersion span 0.04 eV.", "zero_point_term_to_add_eV": {"r²SCAN+rVV10": 0.0}}, {"quantity": "adsorption energy", "definition": "The energy of the adsorbed complex less that of the reactants apart. It's negative where the gas binds, before it reacts. Only places near the reacting sites were searched.", "eV": {"r²SCAN+rVV10": -0.52, "HSE06-D3(BJ)": -0.67, "rev-vdW-DF2": -0.53, "RPBE": 0.18}, "agreement": "The slab's 3 methods with dispersion agree on the sign, and span 0.15 eV, or 29% of r²SCAN+rVV10's value. RPBE, without dispersion, has the opposite sign to r²SCAN+rVV10.", "zero_point_term_to_add_eV": {"r²SCAN+rVV10": 0.0}}, {"quantity": "reaction energy", "definition": "The energy of the path's end less that of the reactants apart. It's negative where the step releases energy. The product is the minimum in which this path ends, and may not be the lowest.", "eV": {"r²SCAN+rVV10": -1.87, "HSE06-D3(BJ)": -1.9, "rev-vdW-DF2": -1.72, "RPBE": -1.09}, "agreement": "The slab's 3 methods with dispersion agree on the sign, and span 0.18 eV, or 10% of r²SCAN+rVV10's value. RPBE, without dispersion, has the same sign as r²SCAN+rVV10.", "zero_point_term_to_add_eV": {"r²SCAN+rVV10": 0.03}}, {"quantity": "reaction energy to the lowest product found", "definition": "The same equation's energy, to the lowest product of a separate search over sites and conformers, which a learned potential proposed and DFT relaxed. No path to that product was calculated. This case's series take this value. Its route or site, before it relaxed: SiH₂Cl goes to a surface Si atom and H to the other. In it Si10 is bonded to Si145, Si22, Si26 and Si9; Si11 is bonded to H147, Si27, Si23 and Si12; Si145 is bonded to H149, H148, Cl146 and Si10; H147 is bonded to Si11.", "eV": {"r²SCAN+rVV10": -2.14, "HSE06-D3(BJ)": -2.18, "rev-vdW-DF2": -1.72, "RPBE": -1.15}, "agreement": "The slab's 3 methods with dispersion agree on the sign, and span 0.46 eV, or 21% of r²SCAN+rVV10's value. RPBE, without dispersion, has the same sign as r²SCAN+rVV10."}], "rate_constants": {"about": "log₁₀ of rates in s⁻¹ over one saddle at one site, by harmonic transition-state theory. Each takes its method's energies, and r²SCAN+rVV10's quantum vibrations of the atoms that the zero-point terms cover, with those under 50 cm⁻¹ raised to that. The spread is that of the methods with dispersion. It isn't the whole error, since tunnelling, other paths, anharmonic motion and the other atoms' entropy are left out. None is given where a barrier is too low for the theory, or from a molecule that the method binds by under 3kT. They haven't been checked against measurements, and aren't rates of growth or etching.", "tables": [{"of": "From the gas over the saddle. It's for a free site and an ideal gas at 1 Torr, and holds while adsorbed molecules mostly desorb again. None is given where they would mostly fill the site.", "rates": [{"celsius": 400, "log10_per_second": {"r²SCAN+rVV10": 4.2, "HSE06-D3(BJ)": null, "rev-vdW-DF2": 4.0, "RPBE": -1.3}}, {"celsius": 600, "log10_per_second": {"r²SCAN+rVV10": 3.6, "HSE06-D3(BJ)": 4.4, "rev-vdW-DF2": 3.5, "RPBE": -0.6}, "spread_in_decades": 0.9}, {"celsius": 800, "log10_per_second": {"r²SCAN+rVV10": 3.3, "HSE06-D3(BJ)": 4.0, "rev-vdW-DF2": 3.2, "RPBE": -0.1}, "spread_in_decades": 0.8}, {"celsius": 1000, "log10_per_second": {"r²SCAN+rVV10": 3.1, "HSE06-D3(BJ)": 3.7, "rev-vdW-DF2": 3.1, "RPBE": 0.3}, "spread_in_decades": 0.6}]}, {"of": "From the adsorbed complex over the saddle. The molecule can desorb instead, so this doesn't rank gases by how readily they react.", "rates": [{"celsius": 400, "log10_per_second": {"r²SCAN+rVV10": 10.7, "HSE06-D3(BJ)": 10.7, "rev-vdW-DF2": 10.4, "RPBE": null}, "spread_in_decades": 0.3}, {"celsius": 600, "log10_per_second": {"r²SCAN+rVV10": 10.9, "HSE06-D3(BJ)": 10.8, "rev-vdW-DF2": 10.6, "RPBE": null}, "spread_in_decades": 0.3}, {"celsius": 800, "log10_per_second": {"r²SCAN+rVV10": 10.9, "HSE06-D3(BJ)": 10.9, "rev-vdW-DF2": 10.8, "RPBE": null}, "spread_in_decades": 0.1}, {"celsius": 1000, "log10_per_second": {"r²SCAN+rVV10": 11.0, "HSE06-D3(BJ)": 11.0, "rev-vdW-DF2": 10.9, "RPBE": null}, "spread_in_decades": 0.1}]}, {"of": "Backwards from the path's end over the saddle.", "rates": [{"celsius": 400, "log10_per_second": {"r²SCAN+rVV10": 2.0, "HSE06-D3(BJ)": 2.9, "rev-vdW-DF2": 3.0, "RPBE": 2.4}, "spread_in_decades": 1.0}, {"celsius": 600, "log10_per_second": {"r²SCAN+rVV10": 4.5, "HSE06-D3(BJ)": 5.1, "rev-vdW-DF2": 5.3, "RPBE": 4.8}, "spread_in_decades": 0.8}, {"celsius": 800, "log10_per_second": {"r²SCAN+rVV10": 6.0, "HSE06-D3(BJ)": 6.6, "rev-vdW-DF2": 6.7, "RPBE": 6.3}, "spread_in_decades": 0.7}, {"celsius": 1000, "log10_per_second": {"r²SCAN+rVV10": 7.1, "HSE06-D3(BJ)": 7.5, "rev-vdW-DF2": 7.6, "RPBE": 7.3}, "spread_in_decades": 0.5}]}]}, "notes": ["In the potential, 1 of the 6 paths that were found reached the product with no saddle.", "HSE06-D3(BJ)'s values, and any that build on them, are less sure for the path's end, where r²SCAN+rVV10's gap is under 0.3 eV, since exact exchange on so few k-points can open a false gap.", "HSE06-D3(BJ)'s exact exchange is on VASP's coarser grid (PRECFOCK = Fast). "], "states": {"about": "All of these are r²SCAN+rVV10's, unless a key names another method. An atom's number is its place in the cell, and a bonded neighbour is any atom within about 1.3 times the sum of the covalent radii, which at a saddle can be a mere contact. Energies count from the surface before the step, with any arriving gas far away. An imaginary wavenumber is from DFT's curvature along a direction that the optimiser's model gave, so its size is roughly a lower limit. Stiff vibrations are the harmonic ones above 1300 cm⁻¹, of the atoms around the reacting bonds alone. A slab's gap and edges are those of the whole thin slab at its k-points, surface states and underside included, so they aren't the material's own. Those points omit Γ, so they can overstate even the slab's gap, and serve only to compare states. Where a molecule has no bound empty level, its LUMO is a state of its box. The dipole is the whole cell's, and is positive where its positive end is on top. Bader's charges are left out where their basins were doubtful, and on a slab with covalent bonds between like atoms, where their signs can mislead. Hirshfeld's are on another scale, and are usually several times smaller. ", "in_order": [{"state": "the surface before the step", "is": "a minimum", "bonded_neighbours_Å": {"Si10": "Si22 2.33, Si26 2.33, Si9 2.34", "Si11": "Si12 2.34, Si23 2.38, Si27 2.39"}, "hirshfeld_charges_e": {"Si10": 0.1, "Si11": -0.08}, "gap_eV": {"r²SCAN+rVV10": 0.58, "HSE06-D3(BJ)": 0.94}, "band_edges_from_the_vacuum_eV": {"r²SCAN+rVV10": {"highest_filled": -5.35, "lowest_empty": -4.77}, "HSE06-D3(BJ)": {"highest_filled": -5.49, "lowest_empty": -4.55}}, "dipole_e_Å": -0.33}, {"state": "the arriving gas", "is": "a molecule of SiH₃Cl", "lengths_Å": {"Si145–H147": 1.48}, "stiff_vibrations_per_cm": [2243, 2255, 2257], "bonded_neighbours_Å": {"Si145": "H148 1.48, H147 1.48, H149 1.48, Cl146 2.05", "H147": "Si145 1.48"}, "hirshfeld_charges_e": {"Si145": 0.34, "H147": -0.07}, "homo_lumo_gap_eV": {"r²SCAN+rVV10": 7.32, "HSE06-D3(BJ)": 7.89}}, {"state": "the adsorbed complex", "is": "a minimum off the path, the lowest that was found with the gas whole, which may lie at another site", "energy_eV": -0.52, "lengths_Å": {"Si145–H147": 1.53, "H147–Si11": 1.91, "Si145–Si11": 3.21}, "stiff_vibrations_per_cm": [1869, 2251, 2277], "bonded_neighbours_Å": {"Si11": "Si23 2.35, Si27 2.35, Si12 2.39", "Si145": "H149 1.47, H148 1.47, H147 1.53, Cl146 2.04", "H147": "Si145 1.53"}, "hirshfeld_charges_e": {"Si11": 0.09, "Si145": 0.36, "H147": -0.07}, "gap_eV": {"r²SCAN+rVV10": 0.68, "HSE06-D3(BJ)": 1.05}, "dipole_e_Å": -0.06}, {"state": "the path's start", "is": "a minimum", "energy_eV": -0.47, "lengths_Å": {"Si145–Si11": 3.6, "H147–Si10": 1.8, "Si145–H147": 1.56}}, {"state": "the saddle", "is": "a saddle", "energy_eV": -0.42, "lengths_Å": {"Si145–Si11": 3.01, "H147–Si10": 1.69, "Si145–H147": 1.68}, "angles_deg": {"H147–Si145–Si11": 152, "Si145–H147–Si10": 125}, "stiff_vibrations_per_cm": [1415, 2223, 2284], "bonded_neighbours_Å": {"Si10": "H147 1.69, Si26 2.36, Si22 2.36, Si9 2.42", "Si11": "Si12 2.37, Si27 2.39, Si23 2.39", "Si145": "H148 1.47, H149 1.47, H147 1.68, Cl146 2.02", "H147": "Si145 1.68, Si10 1.69"}, "hirshfeld_charges_e": {"Si10": 0.08, "Si11": -0.07, "Si145": 0.3, "H147": -0.07}, "gap_eV": {"r²SCAN+rVV10": 0.53, "HSE06-D3(BJ)": 0.9}, "dipole_e_Å": -0.21}, {"state": "the path's end", "is": "a minimum", "energy_eV": -1.87, "lengths_Å": {"Si145–Si11": 2.33, "H147–Si10": 1.5, "Si145–H147": 5.07}, "stiff_vibrations_per_cm": [2133, 2221, 2245], "bonded_neighbours_Å": {"Si10": "H147 1.50, Si26 2.36, Si22 2.36, Si9 2.45", "Si11": "Si145 2.33, Si23 2.35, Si27 2.35, Si12 2.38", "Si145": "H149 1.48, H148 1.48, Cl146 2.16, Si11 2.33", "H147": "Si10 1.50"}, "hirshfeld_charges_e": {"Si10": 0.04, "Si11": 0.0, "Si145": 0.28, "H147": -0.09}, "gap_eV": {"r²SCAN+rVV10": 0.29, "HSE06-D3(BJ)": 0.6}, "dipole_e_Å": 0.04, "other_bonds_since_the_reactants": "Si12–Cl146 formed"}]}, "structures": {"about": "Positions in Å of the reacting groups and the atoms that hold them, with the vacuum along +z. The slab is periodic in its plane, so two bonded atoms may be printed a cell apart. The minima and saddles are r²SCAN+rVV10's.", "the path's start": "Si9 0.58 7.69 15.31; Si10 2.90 7.69 14.68; Si11 8.35 7.69 15.24; Si12 10.58 7.69 14.52; Si22 3.71 5.68 13.77; Si23 7.79 5.87 13.79; Si26 3.71 9.70 13.77; Si27 7.79 9.50 13.79; Si145 5.07 7.69 16.71; Cl146 5.11 7.61 18.74; H147 3.55 7.68 16.36; H148 5.59 8.97 16.21; H149 5.62 6.46 16.11", "the saddle": "Si9 0.63 7.69 15.34; Si10 2.99 7.69 14.78; Si11 8.27 7.69 15.21; Si12 10.56 7.69 14.57; Si22 3.71 5.69 13.76; Si23 7.78 5.86 13.76; Si26 3.71 9.69 13.76; Si27 7.78 9.51 13.76; Si145 5.50 7.69 16.39; Cl146 5.69 7.71 18.41; H147 3.83 7.69 16.25; H148 5.68 9.00 15.75; H149 5.68 6.36 15.78", "the path's end": "Si9 0.64 7.69 15.31; Si10 3.07 7.69 15.00; Si11 8.42 7.69 14.84; Si12 10.80 7.69 14.63; Si22 3.69 5.74 13.82; Si23 7.74 5.75 13.71; Si26 3.69 9.64 13.82; Si27 7.74 9.62 13.71; Si145 8.74 7.69 17.15; Cl146 10.90 7.69 17.11; H147 3.73 7.69 16.35; H148 8.40 8.90 17.92; H149 8.40 6.46 17.92"}, "notes_on_the_results": {"doubts": ["A further relaxation, which began with an unpaired electron on each lone dangling bond, lowered the lowest product by 0.28 eV in r²SCAN+rVV10, and the values use that form. The way to it wasn't calculated, and any other state with two such bonds may be too high by about as much."]}, "run_times": ["relaxations with the learned potential PET-MAD and D3(BJ) (144 atoms): 48 s on 8 vCPUs (AMD EPYC).", "r²SCAN+rVV10 relaxation in VASP, with the learned potential PET-MAD choosing the steps, 14 runs (144 to 151 atoms): 559 to 4,701 s each on 32 vCPUs (AMD EPYC, Intel Xeon).", "r²SCAN+rVV10 single point in VASP, after a rough start in RPBE, 16 runs (144 to 149 atoms): 917 to 4,507 s each on 32 vCPUs (AMD EPYC, Intel Xeon).", "search for the step's paths with the learned potential PET-MAD and D3(BJ) (149 atoms): 4,224 s on 16 vCPUs (AMD EPYC).", "r²SCAN+rVV10 relaxation of a molecule in VASP, with the learned potential PET-MAD choosing the steps (5 atoms): 144 s on 8 vCPUs (Intel Xeon).", "r²SCAN+rVV10 single point of a molecule in VASP, after a rough start in RPBE (5 atoms): 101 s on 8 vCPUs (Intel Xeon).", "r²SCAN+rVV10 search for saddles and their ends in VASP, with the learned potential PET-MAD choosing the steps (149 atoms): 8,747 s on 32 vCPUs (AMD EPYC).", "rev-vdW-DF2 single point of a molecule in VASP, after a rough start in RPBE (5 atoms): 54 s on 8 vCPUs (AMD EPYC).", "RPBE single point of a molecule in VASP, after a rough start in RPBE (5 atoms): 26 s on 8 vCPUs (AMD EPYC).", "HSE06-D3(BJ) single point of a molecule in VASP, after a rough start in RPBE (5 atoms): 37 s on 8 vCPUs (AMD EPYC).", "rev-vdW-DF2 single point in VASP, after a rough start in RPBE, 5 runs (144 to 149 atoms): 368 to 1,429 s each on 16 vCPUs (AMD EPYC, Intel Xeon).", "RPBE single point in VASP, after a rough start in RPBE, 5 runs (144 to 149 atoms): 264 to 1,576 s each on 16 vCPUs (AMD EPYC, Intel Xeon).", "HSE06-D3(BJ) single point in VASP, after a rough start in RPBE, 5 runs (144 to 149 atoms): 1,193 to 3,041 s each on 32 vCPUs (AMD EPYC, Intel Xeon).", "r²SCAN+rVV10 force constants by finite differences in VASP, 4 runs (144 to 149 atoms): 8,334 to 14,210 s each on 32 vCPUs (AMD EPYC, Intel Xeon).", "r²SCAN+rVV10 force constants by finite differences in VASP (5 atoms): 1,099 s on 8 vCPUs (Intel Xeon).", "search for the lowest product with the learned potential PET-MAD and D3(BJ) (149 atoms): 271 s on 16 vCPUs (Intel Xeon)."]}